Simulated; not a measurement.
{"formula": "CaTe", "space_group": "Pm-3m", "property": "band gap", "method": {"name": "HSE06, without phonons or spin–orbit coupling, but for the values that name the coupling", "program": "dft"}, "notes": ["The change that spin–orbit coupling makes to the gap is from HSE06 made self-consistent with it.", "The remaining notes are on the crystal's structure and ground state.", "A real form can lie above another if it is made at high pressure or temperature. DFT can also misrank two forms, as r²SCAN puts rutile above anatase, and hcp Co above bcc.", "The ground state's two gaps alone don't show whether spin–orbit coupling has inverted the bands."], "caution": "Some of these results are doubtful; see the notes after them.", "structure": {"cell": {"a": 3.897}, "sites": [["Ca", "1a", 0, 0, 0], ["Te", "1b", 0.5, 0.5, 0.5]], "relaxed_in": "r²SCAN+rVV10", "starting_structure": "a calculated one from the Materials Project"}, "values": {"band_gap_eV": 0.37, "gap_type": "direct", "valence_top_at": "M", "conduction_bottom_at": "M", "least_direct_gap_eV": 0.37, "band_gap_with_spin_orbit_eV": 0.36, "least_direct_gap_with_spin_orbit_eV": 0.36}, "measured": ["Measured on CaTe (Fm-3m): optical gap 4.1 eV."], "ground_state": {"method": "r²SCAN+rVV10", "program": "dft", "energy_above_hull_meV_per_atom": 348, "band_gap_eV": 0.18, "band_gap_with_spin_orbit_eV": 0.18, "magnetic_order": "none"}, "notes_on_the_results": {"notes": ["In so narrow a gap the coupling may have inverted the bands, which this calculation doesn't check.", "The remaining notes are on the crystal's structure and ground state.", "The crystal lies 348 meV per atom above another structure of this formula, a measured one (COD 9008608) in space group Fm-3m."], "on_the_method": {"known_error": "In our tests on 27 semiconductors to which it gave under 1 eV, HSE06 missed the measured gap by 0.2 eV on average."}}, "run_times": {"this_property": ["HSE06 single point (2 atoms, 256 k-points): 5 s on 16 vCPUs (AMD EPYC).", "HSE06 single point with band energies, 2 runs (2 atoms, 256 k-points, bands at 4 k-points): 6 to 10 s each on 16 vCPUs (AMD EPYC).", "HSE06+SOC single point (2 atoms, 256 k-points): 19 s on 16 vCPUs (Intel Xeon).", "HSE06+SOC single point with band energies, 2 runs (2 atoms, 256 k-points, bands at 4 k-points): 33 to 36 s each on 16 vCPUs (Intel Xeon).", "Together these used 29 vCPU-minutes."]}}